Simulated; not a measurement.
{"formula": "PdSbS", "space_group": "P2_13", "property": "electron–phonon coupling and superconductivity", "method": {"name": "Harmonic phonons and their coupling to the electrons by linear response in PBEsol, with spin–orbit coupling, and then the isotropic Eliashberg equations, with an assumed μ* of 0.13, the conventional value (arXiv:cond-mat/9604124), which we take at the phonons' root mean square energy", "program": "dft", "known_error": "In our tests on 11 heavy superconductors it gave 0.4 to 3.4 times the measured transition temperatures, and typically 0.8 times."}, "notes": ["The mesh of phonons stands for a supercell 12 Å wide. The electrons' smearing of 0.4 eV, with which the phonons were calculated, can hide a weak charge-density wave.", "A transition temperature of zero means that none was found down to 0.1 K.", "Our own script gets the gap at 0 K, which is Δ and not 2Δ, from the isotropic transition by Mitrović's fit, the coherence length from that gap, and the penetration depth from λ and the plasma energy, as means over directions for a crystal without defects.", "It's in PBEsol since the DFT code's linear response in r²SCAN doesn't take spin–orbit coupling."], "caution": "Some of these results are doubtful; see the notes after them.", "structure": {"cell": {"a": 6.244}, "sites": [["Pd", "4a", 0.0083, 0.0083, 0.0083], ["Sb", "4a", 0.3812, 0.3812, 0.3812], ["S", "4a", 0.6114, 0.6114, 0.6114]], "relaxed_in": "r²SCAN", "starting_structure": "a calculated one from the Materials Project"}, "values": {"electron_phonon_coupling_lambda": 0.4, "lambda_by_the_element_that_moves": {"Pd": 0.12, "Sb": 0.12, "S": 0.15}, "three_lowest_branches_share_of_lambda_percent": 12, "most_strongly_coupled_share_of_the_zone_that_gives_half_of_lambda_percent": 46, "superconducting_temperature_K": 0.28, "superconducting_temperature_at_other_mu_star_K": {"0.10": 0.69, "0.16": 0}, "superconducting_temperature_anisotropic_K": 0.34, "superconducting_temperature_by_mcmillans_formula_K": 0.34, "superconducting_temperature_by_allen_and_dynes_formula_K": 0.35, "superconducting_gap_meV": 0.043, "london_penetration_depth_nm": 89, "coherence_length_nm": 1100, "sommerfeld_coefficient_with_phonon_enhancement_mJ_per_K2_per_mol_of_formula_units": 4.9, "states_of_both_spins_at_fermi_level_per_eV_per_atom": 0.5, "plasma_energy_eV": 2.6, "root_mean_square_fermi_speed_1e6_m_per_s": 0.32, "coupling_weighted_logarithmic_mean_phonon_energy_meV": 18, "coupling_weighted_root_mean_square_phonon_energy_meV": 23, "lambda_times_mean_square_phonon_energy_meV2": 200, "phonon_energy_below_which_half_of_lambda_lies_meV": 20, "highest_phonon_energy_meV": 35}, "ground_state": {"method": "r²SCAN", "program": "dft", "energy_above_hull_meV_per_atom": 0, "magnetic_order": "none"}, "notes_on_the_results": {"notes": ["The values aren't for the structure given, but for the one to which it relaxes again in PBEsol without spin–orbit coupling, where its volume is 3.9% smaller.", "The anisotropic transition temperature is from equations that let the gap vary over the Fermi surface, and follow the density of states away from the Fermi level. At a quarter of that temperature, the middle 90% of the states at the Fermi level have gaps of 0.033 to 0.064 meV, a spread of 61% of their mean. With a transition under 1 K, that spread is unsure, and isn't among the values.", "With an eighth of the points on the mesh for the Fermi surface, λ comes out 10% lower, and the transition 0.2 K lower. That is usually mostly the coarser mesh's own error, and no error bar. The density of states on the mesh for the Fermi surface is 4% below the converged one, so λ is probably about as much too low. The phonons' own mesh wasn't refined."]}, "run_times": {"this_property": ["PBEsol single point, 2 runs (12 atoms): 3 s (54 k-points) and 24 s (432 k-points) on 4 vCPUs.", "PBEsol relaxation (12 atoms, 250 k-points, 6 steps): 1.8 min on 4 vCPUs (Intel Xeon).", "PBEsol+SOC DFPT electron–phonon coupling with its ground state, Boltzmann resistivity and Eliashberg equations (12 atoms, 6×6×6 k-mesh, 2×2×2 q-mesh, 14×14×14 fine k- and q-mesh): 11 h on 60 vCPUs (Intel Xeon).", "Together these used 654 vCPU-hours."]}}